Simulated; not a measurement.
{"formula": "Ni3S4", "space_group": "Fd-3m", "property": "Bader charges", "method": {"name": "r²SCAN, with Bader's analysis of the density", "program": "our DFT code", "known_error": "In our tests on over 100 crystals, our DFT code's and VASP's mean charges of an element differed by 0.01 e in the median, and by about 0.3 e at most, in perchlorates, where our DFT code's match a calculation with all the electrons."}, "notes": ["Sites are numbered by element in the order of the structure's list, and are given only where an element's atoms differ by 0.05 e or more.", "A Bader charge is not an oxidation state: in a salt it's usually smaller, and in an alloy it also counts how the atoms share the space.", "Our own script averages the atoms' charges, and gives any maximum of the density on a bond between two like atoms of a non-metal or metalloid to those atoms.", "Electrons between the atoms, as in an electride, count as an atom's unless the density has a maximum there.", "The remaining notes are on the crystal's structure and ground state.", "Without a U, r²SCAN can turn an insulating sulfide or selenide with moments into a metal, as r²SCAN did GaV₄S₈ in our tests, though most such metals had no gap in HSE06 either."], "caution": "The crystal's structure or ground state is in some doubt; see the notes after the results.", "values": {"mean_charges_e": {"Ni": 0.68, "S": -0.51}, "charges_of_unlike_sites_e": {"Ni1": 0.57, "Ni2": 0.74}, "mean_basin_volumes_Å3": {"Ni": 10.3, "S": 18.4}}, "structure": {"origin_choice": 2, "cell": {"a": 9.42}, "sites": [["Ni", "8a", 0.125, 0.125, 0.125], ["Ni", "16d", 0.5, 0.5, 0.5], ["S", "32e", 0.2582, 0.2582, 0.2582]], "relaxed_in": "r²SCAN", "starting_structure": "a measured one from the Crystallography Open Database"}, "ground_state": {"method": "r²SCAN", "program": "our DFT code", "energy_above_hull_meV_per_atom": 0, "magnetic_order": "ferrimagnetic"}, "notes_on_the_results": {"notes": ["The remaining notes are on the crystal's structure and ground state.", "DFT often gives a metal weak moments that the real one lacks, so this one's may not be real."]}, "run_times": {"this_property": ["Our DFT code, r²SCAN single point with Bader charges (14 atoms, 432 k-points, spin-polarised): 63 s on 4 vCPUs (Intel Xeon)."]}}